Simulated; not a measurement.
{"property": "binding energies and charge levels of a defect pair", "host": "4H-SiC", "formula": "SiC", "space_group": "P6_3mc", "defect": "Be on a site of Si next to vanadium (V, which isn't a vacancy) on a site of Si", "symbol": "Be_Si–V_Si", "method": "The defects' values and the gaps are calculated by DFT, and not measured. The main ones are the hybrid HSE06's, with r²SCAN's beside them where those were obtained. The program is the DFT code (and for some runs version 0.2.0), a plane-wave PAW code, at 420 eV, with one mean-value k-point in each supercell. In every functional the cell is held at r²SCAN's lattice, and the host's sites and the distances between them are r²SCAN's. At each charge r²SCAN relaxed many starts in the small cell (sites, bonds made or broken, spins and random moves), and the best of those in the main cell. HSE06 then relaxed the best few at the charges that might be stable, with further starts where a carrier might settle on one atom. In the main cell the lowest states' energies add r²SCAN's change from that k-point to a 2×2×2 mesh. Charged cells have Kumagai and Oba's correction (Phys. Rev. B 89, 195205), by our own code, with the static permittivity. Band edges are the perfect crystal's in the same functional, a hybrid's from a coarse mesh plus r²SCAN's change to a fine one, and they aren't shifted to the measured gap. As a check of the size, r²SCAN's lowest structures were relaxed again in the large cell. There is no spin–orbit coupling, dispersion term or vibrational energy. Each run's spin is collinear and fixed. Open shells with no net spin were tried only on dangling bonds in a covalent crystal, or where some moments had turned over by themselves. Holes on separate anions were mostly tried only with parallel spins, so their net spin is undecided.", "known_error": "Against 60 measured levels of pairs, most of them in Si and none a deep one in an oxide, this method's HSE06 missed by 0.09 eV on average and by at most 0.42, so close levels or spins may be in the wrong order, and 14 of the 60 came out metastable or at or beyond a band's edge. Against 18 measured binding energies HSE06 missed by 0.21 eV on average and by at most 0.74, nearly always binding too strongly. Other functionals' values weren't checked against measurements. Levels in wide-gap oxides and nitrides are probably less sure, since they move with the share of exact exchange. The large cell moved about 95% of r²SCAN's levels and bindings by 0.09 eV or less, though it tends to move a layered host's further. Searching 61 defects again, with three times the random moves, found a lower state in HSE06 for 5 of them, by 0.2 to 0.5 eV, and at 7 of 183 stable charges.", "definitions": "The two parts are nearest neighbours of their kinds of site, and an interstitial lies beside its partner or on an atom beside it. A binding energy is the separate parts' energy less the pair's, so it's positive where they attract. At a fixed charge the parts share it in the cheapest way that their counted states allow, which may leave a hole (h⁺) or an electron (e⁻) to the crystal. At a given Fermi level each has its own stable charge, and electrons come and go at that level. A neutral defect is the lowest of its neutral state and its charged ones with their carriers given to the crystal, at the band's edge or self-trapped. Each charge has the lowest sites, shape and spin that were found for it, so a level may join states on unlike sites. Levels are thermodynamic. Stable charges, structures and unlabelled values are HSE06's. A level at or just beyond an edge is of a localised state, and may lie inside the real gap, above all where HSE06's is too narrow. Another functional's values are for the same charges, from its own valence band, and may lie outside its own gap. They're left out where no such state was obtained in it, or its lowest isn't counted. A state isn't counted if a carrier has over 30% of its weight spread on the far half of the atoms, so shallow, hydrogen-like levels are missing, and such a donor or acceptor shows as charged across the gap. Nor is one in which the host breaks down at an extreme charge, by joining its anions with more holes than the parts bring or by further atoms leaving their sites, though most that have a milder charge's shape do count, as do most pairs with v_O at +2. Such states weren't searched in full. A state's energy is its cell's less the perfect cell's, with its electrons exchanged at the valence band's top and no reservoir for its atoms. Its nearest atoms are in Å from its middle. An atom's moment is the spin in its share of the cell, which can be a neighbour's dangling bond's. A small v is a vacancy.", "notes_with_values_in_HSE06_unless_they_name_another_method": ["Some of these results are doubtful; see the notes after them."], "band_gap_eV": {"HSE06": 3.14, "r2SCAN": 2.6}, "binding_energies": {"at_fixed_charge": [{"reaction": "Be_Si(-1) + V_Si(+1) → Be_Si–V_Si(0)", "binding_eV": {"HSE06": 0.73, "r2SCAN": 0.72, "r2SCAN_in_the_large_cell": 0.71}}, {"reaction": "Be_Si(-1) + V_Si(0) → Be_Si–V_Si(-1)", "binding_eV": {"HSE06": 1.24, "r2SCAN": 1.43, "r2SCAN_in_the_large_cell": 1.43}}, {"reaction": "Be_Si(-2) + V_Si(0) → Be_Si–V_Si(-2)", "binding_eV": {"HSE06": 0.37, "r2SCAN": 0.38, "r2SCAN_in_the_large_cell": 0.38}}], "by_fermi_level_in_HSE06": [{"fermi_level": "the valence band's top", "reaction": "Be_Si(0) + V_Si(+1) + e⁻ → Be_Si–V_Si(0)", "binding_eV": {"HSE06": 0.38}}, {"fermi_level": "mid-gap", "reaction": "Be_Si(-2) + V_Si(0) → Be_Si–V_Si(-1) + e⁻", "binding_eV": {"HSE06": 0.8}}, {"fermi_level": "the conduction band's bottom", "reaction": "Be_Si(-2) + V_Si(-1) → Be_Si–V_Si(-2) + e⁻", "binding_eV": {"HSE06": -0.8}}], "between_neutral_defects_in_HSE06": {"binding_eV": {"HSE06": 1.46}, "with_their_carriers_in_the_crystal": []}, "further_apart_in_r2SCAN": {"charge": -1, "about": "Some pairings beyond nearest neighbours, on the nearest pair's kinds of site, each relaxed once at its spin, with no search. A negative energy means that it's bound more strongly.", "pairings": [{"sites_apart_Å": 4.36, "energy_above_the_nearest_pair_eV": {"r2SCAN": 0.53}}, {"sites_apart_Å": 4.36, "energy_above_the_nearest_pair_eV": {"r2SCAN": 0.54}}, {"sites_apart_Å": 4.36, "energy_above_the_nearest_pair_eV": {"r2SCAN": 0.55}}]}}, "stable_charges_in_HSE06": [0, -1, -2], "charge_transition_levels": [{"transition": "(0/-1)", "above_valence_band_eV": {"HSE06": 0.57, "r2SCAN": 0.29, "r2SCAN_in_the_large_cell": 0.28}, "below_conduction_band_in_HSE06_eV": 2.57}, {"transition": "(-1/-2)", "above_valence_band_eV": {"HSE06": 1.99, "r2SCAN": 1.87, "r2SCAN_in_the_large_cell": 1.85}, "below_conduction_band_in_HSE06_eV": 1.15}], "levels_at_or_just_beyond_an_edge_in_HSE06": [{"transition": "(-2/-3)", "above_valence_band_eV": {"HSE06": 3.18, "r2SCAN": 2.97, "r2SCAN_in_the_large_cell": 2.94}, "below_conduction_band_in_HSE06_eV": -0.04}], "parts_alone": {"Be_Si": {"stable_charges_in_HSE06": [0, -1, -2], "charge_transition_levels": [{"transition": "(0/-1)", "above_valence_band_eV": {"HSE06": 0.35, "r2SCAN": 0.15, "r2SCAN_in_the_large_cell": 0.17}, "below_conduction_band_in_HSE06_eV": 2.79}, {"transition": "(-1/-2)", "above_valence_band_eV": {"HSE06": 1.13, "r2SCAN": 0.82, "r2SCAN_in_the_large_cell": 0.81}, "below_conduction_band_in_HSE06_eV": 2.01}]}, "V_Si": {"stable_charges_in_HSE06": [1, 0, -1], "charge_transition_levels": [{"transition": "(+1/0)", "above_valence_band_eV": {"HSE06": 1.08, "r2SCAN": 0.99, "r2SCAN_in_the_large_cell": 0.99}, "below_conduction_band_in_HSE06_eV": 2.06}, {"transition": "(0/-1)", "above_valence_band_eV": {"HSE06": 1.96, "r2SCAN": 1.76, "r2SCAN_in_the_large_cell": 1.76}, "below_conduction_band_in_HSE06_eV": 1.18}]}}, "states": [{"method": "HSE06, with r²SCAN's change to the finer mesh in its energy", "charge": 1, "stable_for_fermi_levels_eV": null, "net_spin_μB": 2, "structure": "One Be lies on a 4-fold site of Si, with 4 C at 1.81 to 2.09 Å. One V lies on a 4-fold site of Si, with 4 C at 1.88 to 1.95 Å. Those two atoms are 2.86 Å apart. Its largest moments, in μB, are 0.48 on C, 0.44 on C, 0.16 on Be and 0.16 on C.", "energy_eV": {"HSE06": -1726.255}, "of_which_Kumagai_Oba_correction_eV": 0.131}, {"method": "HSE06, with r²SCAN's change to the finer mesh in its energy", "charge": 0, "stable_for_fermi_levels_eV": [0.0, 0.57], "net_spin_μB": 1, "structure": "One Be lies on a 4-fold site of Si, with 4 C at 1.81 to 2.26 Å. One V lies on a 4-fold site of Si, with 4 C at 1.85 to 1.96 Å. Those two atoms are 2.89 Å apart. Its largest moments, in μB, are 0.55 on C.", "energy_eV": {"HSE06": -1726.402}, "of_which_Kumagai_Oba_correction_eV": 0, "nearest_atoms": ["Be 0.75 0.33 -1.19", "V -0.75 -0.33 1.19", "C -0.78 -0.34 -1.86", "C 2.30 -0.33 -1.86", "C 0.79 0.56 0.69", "C -2.35 0.59 0.64", "C -0.76 -2.17 0.63", "C -0.77 -0.33 3.15", "C 0.77 2.47 -1.92"], "next_state_found": {"method": "HSE06, with r²SCAN's change to the finer mesh in its energy", "higher_by_eV": {"HSE06": 0.05}, "net_spin_μB": 1, "structure": "One Be lies on a 4-fold site of Si, with 4 C at 1.80 to 2.25 Å. One V lies on a 4-fold site of Si, with 4 C at 1.85 to 1.94 Å. Those two atoms are 3.06 Å apart. Its largest moments, in μB, are 0.56 on C."}}, {"method": "HSE06, with r²SCAN's change to the finer mesh in its energy", "charge": -1, "stable_for_fermi_levels_eV": [0.57, 1.99], "net_spin_μB": 0, "structure": "One V lies on a 4-fold site of Si, with 4 C at 1.82 to 1.99 Å. One Be lies on a 4-fold site of Si, with 4 C at 1.86 to 2.06 Å. Those two atoms are 3.02 Å apart.", "energy_eV": {"HSE06": -1725.83}, "of_which_Kumagai_Oba_correction_eV": 0.18, "nearest_atoms": ["V 0.75 -0.43 1.24", "Be -0.75 0.43 -1.24", "C -0.78 0.45 0.82", "C 0.79 -0.46 -1.78", "C -0.76 2.22 -1.78", "C -2.30 -0.45 -1.78", "C 0.76 -2.29 0.72", "C 2.37 0.49 0.72", "C 0.77 -0.44 3.23"], "next_state_found": {"method": "HSE06, with r²SCAN's change to the finer mesh in its energy", "higher_by_eV": {"HSE06": 0.04}, "net_spin_μB": 0, "structure": "One V lies on a 4-fold site of Si, with 4 C at 1.82 to 1.95 Å. One Be lies on a 4-fold site of Si, with 4 C at 1.86 to 2.03 Å. Those two atoms are 3.08 Å apart."}}, {"method": "HSE06, with r²SCAN's change to the finer mesh in its energy", "charge": -2, "stable_for_fermi_levels_eV": [1.99, 3.14], "net_spin_μB": 1, "structure": "One V lies on a 4-fold site of Si, with 4 C at 1.85 to 2.09 Å. One Be lies on a 4-fold site of Si, with 4 C at 1.88 to 1.96 Å. Those two atoms are 2.90 Å apart. Its largest moments, in μB, are 1.03 on V.", "energy_eV": {"HSE06": -1723.836}, "of_which_Kumagai_Oba_correction_eV": 0.685, "nearest_atoms": ["V 0.74 -0.43 1.17", "Be -0.74 0.43 -1.17", "C -0.83 0.48 0.79", "C -0.73 2.21 -1.77", "C -2.28 -0.47 -1.77", "C 0.83 -0.48 -1.74", "C 0.80 -2.35 0.70", "C 2.44 0.49 0.70", "C 0.79 -0.45 3.26"], "next_state_found": {"method": "HSE06, with r²SCAN's change to the finer mesh in its energy", "higher_by_eV": {"HSE06": 0.1}, "net_spin_μB": 1, "structure": "One Be lies on a 4-fold site of Si, with 4 C at 1.88 to 1.97 Å. One V lies on a 4-fold site of Si, with 4 C at 1.88 to 2.03 Å. Those two atoms are 3.01 Å apart. Its largest moments, in μB, are 1.02 on V."}}, {"method": "HSE06, with r²SCAN's change to the finer mesh in its energy", "charge": -3, "stable_for_fermi_levels_eV": null, "net_spin_μB": 2, "structure": "One V lies on a 4-fold site of Si, with 4 C at 1.95 to 2.10 Å. One Be lies on a 4-fold site of Si, with 4 C at 1.85 to 1.93 Å. Those two atoms are 2.96 Å apart. Its largest moments, in μB, are 1.84 on V.", "energy_eV": {"HSE06": -1720.652}, "of_which_Kumagai_Oba_correction_eV": 1.529}], "search": {"charges_tried": [-5, -4, -3, -2, -1, 0, 1, 2, 3], "r2SCAN_relaxations_in_the_small_cell": 546, "r2SCAN_relaxations_in_the_main_cell": 49, "HSE06_relaxations": 20}, "host_crystal": {"lattice": "relaxed in r²SCAN", "primitive_cell_Å": ["3.0775 0.0000 0.0000", "-1.5388 2.6652 0.0000", "0.0000 0.0000 10.0765"], "atoms_Å": ["Si 0.0000 0.0000 10.0762", "Si 0.0000 0.0000 5.0380", "Si 0.0000 1.7768 2.5194", "Si 1.5388 0.8884 7.5577", "C 0.0000 0.0000 1.8885", "C 0.0000 0.0000 6.9268", "C 0.0000 1.7768 4.4143", "C 1.5388 0.8884 9.4526"], "static_permittivity_in_r2SCAN_xx_yy_zz": [9.7, 9.7, 10.4], "supercells": {"small": {"atoms": 96, "nearest_image_Å": 10.7}, "main": {"atoms": 160, "nearest_image_Å": 12.3, "matrix": [[0, 4, 0], [2, -1, -1], [-5, -2, 0]], "k_point": [0.188, 0.145, 0.25]}, "large": {"atoms": 320, "nearest_image_Å": 15.9}}}, "notes_on_the_results": {"notes_with_values_in_HSE06_unless_they_name_another_method": ["Be_Si(0) has another spin within 0.1 eV, so its spin is undecided."]}, "run_times": ["search of many r²SCAN relaxations, four at a time, in the small cell, 13 runs (96 atoms): 632 to 3,553 s each on 16 vCPUs (AMD EPYC).", "r²SCAN relaxation, in the main cell, 53 runs: 28 to 130 s each on 8 vCPUs (AMD EPYC).", "HSE06 band edges, in the primitive cell (8 atoms): 8 s on 32 vCPUs (AMD EPYC).", "r²SCAN band edges, in the primitive cell, 2 runs (8 atoms): 6 to 10 s each on 32 vCPUs (AMD EPYC).", "HSE06 relaxation, in the main cell, 21 runs: 5 to 12 s each on one H100.", "r²SCAN single point, in the main cell on 2×2×2 k-points, 37 runs: 31 to 190 s each on 16 vCPUs (AMD EPYC, Intel Xeon).", "r²SCAN single point, in the main cell, 15 runs: 24 to 57 s each on 8 vCPUs (AMD EPYC, Intel Xeon).", "r²SCAN relaxation, in the large cell: 31 s on 32 vCPUs (AMD EPYC).", "r²SCAN relaxation, in the large cell, 5 runs: 5 to 7 s each on one H100."]}